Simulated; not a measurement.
{"title": "Selective deposition: a molecule's loss from a full layer of tBuCOOH [pivalic acid] on amorphous Si₃N₄ with 4.3 NH₂ and 4.3 NH per nm², by H₂O [water]", "notation": "A star marks what is bound to the surface. Where an atom or a bond is called the face's, it may be the layer's.", "scope": "Only a few sorts of loss were searched, and “the by-product” is whatever leaves the layer. No other isomer of what leaves was searched.", "series": [{"series": "Selective deposition: a molecule's loss from a layer of tBuCOOH [pivalic acid] on each surface, by H₂O [water]", "what_changes": "the surface"}, {"series": "Selective deposition: a molecule's loss from a layer of each inhibitor on amorphous Si₃N₄ with 4.3 NH₂ and 4.3 NH per nm², by H₂O [water]", "what_changes": "the inhibitor"}, {"series": "Selective deposition: a molecule's loss from a layer of tBuCOOH [pivalic acid] on amorphous Si₃N₄ with 4.3 NH₂ and 4.3 NH per nm², by each co-reactant", "what_changes": "the co-reactant"}], "method": {"slab": "The slab was cut from a glass that learned NEP potentials quenched from the melt, and that r²SCAN+rVV10 relaxed to zero stress. Its lower part is held, and the cut bonds there are capped with H. The learned PET-MAD-S 1.6 annealed both the glass and the slab's top, and r²SCAN+rVV10 then chose among several forms. It carries a layer of C₅H₉O₂ from tBuCOOH, held by O–Si bonds, in place of some of the face's NH₂ (tBuCOOH + NH₂* → C₅H₉O₂* + NH₃), with 4 in the cell, or 3.4 per nm². Learned potentials proposed that packing, and it's full by our own criterion. For each sort of loss up to three molecules were tried, from the half that the potential finds better held (or the nearest pairs, for a disulfide), and the easiest is given. A weaker one may go sooner, and the last ones later. For this record DFT relaxed all but the 39 held atoms of the slab's 157 (Si₃₁C₂₀H₅₆N₄₂O₈), in a periodic cell of 10.73 by 10.87 Å at 87° (1.16 nm²) that is 30 Å high.", "dft": "Plane-wave PAW DFT, with a cutoff of 540 eV (around which the plane waves fade out), the Γ point alone, Gaussian smearing of 0.01 eV and a dipole correction. Each gas is one molecule in a box, at the same cutoff. Structures were converged on r²SCAN+rVV10's own forces, to 0.03 eV/Å unless a doubt says otherwise, by our optimiser, in which a learned potential only chooses the next point. Each energy is then a single point with a search for lower electronic states, magnetic ones included. The values in HSE06-D3(BJ), optB88-vdW, rev-vdW-DF2 and ωB97M-V are such single points on r²SCAN+rVV10's structures, and not those methods' own minima or saddles.", "search_for_poses": "The bound state is the lowest unreacted one that the searches for reactions met, so only places near the reacting sites were tried.", "search_for_reactions": "The sorts of reaction were chosen by rule, from the molecule's groups and the face's sites. Each was searched with the potential PET-MAD (PET-MAD-S 1.6, learned from r²SCAN without spin), with D3(BJ) added, from many docked starts at a few sites of each kind, by climbing from half-made bonds and by driving them. DFT followed the likeliest paths of the likeliest sorts, going by their tops and by how firmly their products are held. A product is its own path's, and a lower one may lie at another site. A saddle has a negative curvature in DFT, and was followed down on both sides. No barrier was searched for between the gas, the bound state and a path's own start. A lower path, or another reaction altogether, may exist.", "warnings": "The optimiser's points go through the program's interface for dynamics, which can warn of a trajectory's energy whenever the search jumps to an unrelated structure. A real change of electronic state at a given structure shows against its single point, and is then listed as a doubt.", "states": "All of these are r²SCAN+rVV10's, unless a key names another method. An atom's number is its place in the cell, and a bonded neighbour is any atom within about 1.3 times the sum of the covalent radii, which at a saddle can be a mere contact. Energies count from the surface before the step, with any arriving gas far away. An imaginary wavenumber is from DFT's curvature along a direction that the optimiser's model gave, so its size is a lower limit. A slab's gap and edges are those of the whole thin slab at its k-points, surface states and underside included, so they aren't the material's own. Where a molecule has no bound empty level, its LUMO is a state of its box. The dipole is the whole cell's, and is positive where its positive end is on top. Lists of vibrations hold the other atoms still, and so can give a smaller imaginary one. Positions are those of the molecule and the atoms that hold it, with the vacuum along +z."}, "known_errors": ["This method's transition states missed our check against measurements: r²SCAN+rVV10 put 18 of 19, mostly of small molecules on silicon and metals, lower against the gas than experiments do, and was off by 0.38 eV on average (76% of their mean size, or 3.7 decades in a rate at 250 °C), and rev-vdW-DF2 by 0.30 eV (59%). A second check judged r²SCAN+rVV10's mean errors by pass marks that we fixed beforehand. Its measurements are mostly of small molecules, and its desorptions mostly of weakly bound ones, near 200 K. The 55 free-energy barriers to desorption from metals were 22% off, mostly too high, which passes, but is no better than guessing one value for all (rev-vdW-DF2 was 30% off, mostly too low, and misses). Without Au and Ag r²SCAN+rVV10's error is 32%, which would miss. The 31 on bare oxides and graphite were 18% off, which passes (rev-vdW-DF2 was 29% off, and misses). The 20 prefactors of desorption were 1.5 decades off, mostly too high, which only just passes, but is no better than guessing one value for all. The 16 free-energy barriers to a first reaction on metals were 26% off, mostly too low, which misses (rev-vdW-DF2 was 26% off, mostly too low, and misses). The 14 free-energy barriers to a layer's decomposition on metals were 51% off, mostly too high, which misses, and is no better than guessing one value for all (rev-vdW-DF2 was 50% off, and misses). The worst was four times too high, in a perfect layer that left its fragments no free site, and 3 more layers gave no value. The 10 chances that a precursor reacts at a collision were 4.2 decades off, too high in 8, which misses, and is no better than guessing one value for all (rev-vdW-DF2 was 4.0 decades off, too high in 8, and misses). About half of those references are our estimates from the dose that saturates a face, whereas the calculation is for its best site. The 12 chances that H₂ or CH₄ reacts at a collision with a metal were 1.6 decades off, too high in 12, which passes (rev-vdW-DF2 was 1.0 decades off, too high in 10, and passes). The 43 full layers' densities were 27% off, which misses. On metals the outcome was right for 42 of 43 molecules that react on heating, and 18 of 27 that leave whole, which misses. Another 5 of its slowest cases hadn't ended. No rate was checked for a precursor of Mo, Ru or Hf, on a native oxide, or for any precursor on a layer.", "Outside the rates, energies are electronic ones, extrapolated to no smearing, with no zero-point, thermal or entropy terms and no spin–orbit coupling. They hold for this slab and coverage, and the slab's size wasn't varied for this case.", "The layer is one small, perfect patch, and its neighbours' rearranging adds noise to every energy. A molecule beside a gap, a step or an earlier loss may go much sooner. One that has made further bonds to the face or to its neighbours, which this layer leaves out, may go much later.", "These are calculated steps on ideal slabs, and no forecast of whether or where a film grows, even where the methods agree. A rule that we built on such steps called 22 of 50 published cases of selective deposition rightly (44%), where always saying “no selectivity” gets 25.", "The Si₃N₄ slab isn't in its lowest form. The values here count from the slab as it was prepared, unless they say otherwise."], "doubts": ["This is one patch of 1.2 nm² of one glass, whose sites differ from each other and from other patches'. Its top has tetrahedra that share an edge, which may be unusually reactive.", "Some of these results are doubtful; see the notes after them."], "binding": {"value": {"quantity": "adsorption energy, which is negative where it binds. With its sign turned it's the barrier to desorption, if none lies in the way of adsorption", "eV": {"r²SCAN+rVV10": -0.46, "HSE06-D3(BJ)": -0.34, "optB88-vdW": -0.41, "rev-vdW-DF2": -0.34, "ωB97M-V": -0.42}, "agreement": "The slab's 5 methods with dispersion agree on the sign, and span 0.12 eV, or 26% of r²SCAN+rVV10's value."}, "held_by": "1 hydrogen bond between its O and the face's H and 2 hydrogen bonds between its H and the face's O", "shortest_distances_Å": {"its O to the face's H": 1.79, "its H to the face's O": 1.82}, "states": {"the surface alone": {"bonded_neighbours_Å": {"H87": "N68 1.01", "O116": "C114 1.21"}, "bader_charges_e": {"H87": 0.45, "O116": -1.23}, "gap_eV": {"r²SCAN+rVV10": 4.0, "HSE06-D3(BJ)": 4.98}, "band_edges_from_the_vacuum_eV": {"r²SCAN+rVV10": {"highest_filled": -5.04, "lowest_empty": -1.04}, "HSE06-D3(BJ)": {"highest_filled": -5.66, "lowest_empty": -0.69}}, "dipole_e_Å": 0.15}, "the free molecule": {"bonded_neighbours_Å": {"O158": "H159 0.96, H160 0.96", "H159": "O158 0.96"}, "bader_charges_e": {"O158": -1.13, "H159": 0.57}, "homo_lumo_gap_eV": {"r²SCAN+rVV10": 7.22, "HSE06-D3(BJ)": 7.97}}, "the bound molecule": {"bonded_neighbours_Å": {"H87": "N68 1.02", "O116": "C114 1.22", "O158": "H160 0.97, H159 0.97", "H159": "O158 0.97"}, "bader_charges_e": {"H87": 0.49, "O116": -1.25, "O158": -1.22, "H159": 0.62, "sum over the atoms from the gas": 0.0}, "gap_eV": {"r²SCAN+rVV10": 3.9, "HSE06-D3(BJ)": 4.92}, "dipole_e_Å": 0.19}}, "vibrations": {"method": "r²SCAN+rVV10, harmonic, with imaginary wavenumbers written as negative", "moving_atoms": "H4O3", "zero_point_energy_less_the_reactants_eV": 0.11, "wavenumbers_per_cm": [3743, 3602, 3193, 3033, 1623, 1196, 1163, 1133, 1100, 811, 737, 634, 601, 449, 440, 359, 332, 295, 233, 164, 134]}, "positions_Å": "N68 -2.81 11.15 12.83; H87 -2.40 10.98 13.75; C114 -3.12 8.13 15.08; O116 -1.93 8.36 15.14; O158 -1.34 11.04 15.20; H159 -1.37 10.08 15.33; H160 -0.48 11.21 14.79"}, "reactions": [{"sort": "the group's replacement by the co-reactant", "equation": "C₅H₉O₂* + H₂O → tBuCOOH + OH*", "reacting_bonds": {"where_the_path's_search_began": "at a Si atom bonded to three N and one O, for the first molecule that was tried", "bonds_to_form": ["H159–O132", "O158–Si71"], "bonds_to_break": ["O158–H159", "O131–Si71"]}, "outcome": "One saddle was found on the path.", "doubts": ["Some of these results are doubtful; see the notes after them."], "values": [{"quantity": "barrier, from the bound molecule to the highest saddle", "eV": {"r²SCAN+rVV10": 0.99, "HSE06-D3(BJ)": 1.08, "optB88-vdW": 1.03, "rev-vdW-DF2": 0.97, "ωB97M-V": 1.09}, "agreement": "The slab's 5 methods with dispersion span 0.12 eV, or 12% of r²SCAN+rVV10's value."}, {"quantity": "energy of the highest saddle, from the reactants apart", "eV": {"r²SCAN+rVV10": 0.53, "HSE06-D3(BJ)": 0.75, "optB88-vdW": 0.62, "rev-vdW-DF2": 0.63, "ωB97M-V": 0.67}, "agreement": "The slab's 5 methods with dispersion agree on the sign, and span 0.22 eV, or 42% of r²SCAN+rVV10's value."}, {"quantity": "reaction energy with all the products on the surface, from the reactants apart", "eV": {"r²SCAN+rVV10": -0.92, "HSE06-D3(BJ)": -0.85, "optB88-vdW": -0.9, "rev-vdW-DF2": -0.88, "ωB97M-V": -0.82}, "agreement": "The slab's 5 methods with dispersion agree on the sign, and span 0.10 eV, or 11% of r²SCAN+rVV10's value."}, {"quantity": "reaction energy with the by-product in the gas, from the reactants apart", "eV": {"r²SCAN+rVV10": 0.04, "HSE06-D3(BJ)": 0.06, "optB88-vdW": 0.23, "rev-vdW-DF2": 0.0, "ωB97M-V": 0.18}, "agreement": "The slab's 5 methods with dispersion span 0.23 eV, about a value near zero."}, {"quantity": "desorption energy of the by-product, which includes the surface's relaxation afterwards, with no barrier searched for", "eV": {"r²SCAN+rVV10": 0.96, "HSE06-D3(BJ)": 0.91, "optB88-vdW": 1.13, "rev-vdW-DF2": 0.88, "ωB97M-V": 1.0}, "agreement": "The slab's 5 methods with dispersion agree on the sign, and span 0.25 eV, or 26% of r²SCAN+rVV10's value."}], "states": [{"state": "the path's start", "is": "a minimum", "energy_eV": 0.17, "lengths_Å": {"H159–O132": 1.69, "O158–Si71": 3.08, "O158–H159": 0.98, "O131–Si71": 1.67}}, {"state": "the saddle", "is": "a saddle", "energy_eV": 0.53, "lengths_Å": {"H159–O132": 1.18, "O158–Si71": 1.8, "O158–H159": 1.22, "O131–Si71": 1.84}, "angles_deg": {"O158–H159–O132": 154, "H159–O158–Si71": 106, "O131–Si71–O158": 80}, "imaginary_wavenumber_per_cm": 357, "bonded_neighbours_Å": {"Si71": "N70 1.78, N66 1.82, N58 1.91, O158 1.80, O131 1.84", "O131": "C130 1.28, Si71 1.84", "O132": "H159 1.18, C130 1.27", "O158": "H160 0.96, H159 1.22, Si71 1.80", "H159": "O132 1.18, O158 1.22"}, "bader_charges_e": {"Si71": 3.21, "O131": -1.36, "O132": -1.23, "O158": -1.37, "H159": 0.65}, "gap_eV": {"r²SCAN+rVV10": 3.53, "HSE06-D3(BJ)": 4.63}, "dipole_e_Å": 0.39}, {"state": "the path's end", "is": "a minimum", "energy_eV": -0.92, "lengths_Å": {"H159–O132": 1.0, "O158–Si71": 1.63, "O158–H159": 3.02, "O131–Si71": 4.46}, "bonded_neighbours_Å": {"Si71": "O158 1.63, N66 1.74, N70 1.78, N58 1.80", "O131": "C130 1.21", "O132": "H159 1.00, C130 1.34", "O158": "H160 0.97, Si71 1.63", "H159": "O132 1.00"}, "bader_charges_e": {"Si71": 3.21, "O131": -1.23, "O132": -1.22, "O158": -1.46, "H159": 0.64}, "gap_eV": {"r²SCAN+rVV10": 4.03, "HSE06-D3(BJ)": 4.99}, "dipole_e_Å": 0.2}, {"state": "the surface after the step", "is": "a minimum", "lengths_Å": {"O158–Si71": 1.64}, "bonded_neighbours_Å": {"Si71": "O158 1.64, N66 1.74, N70 1.77, N58 1.80", "O158": "H160 0.96, Si71 1.64"}, "bader_charges_e": {"Si71": 3.21, "O158": -1.43}, "gap_eV": {"r²SCAN+rVV10": 3.93, "HSE06-D3(BJ)": 4.9}, "band_edges_from_the_vacuum_eV": {"r²SCAN+rVV10": {"highest_filled": -4.97, "lowest_empty": -1.04}, "HSE06-D3(BJ)": {"highest_filled": -5.59, "lowest_empty": -0.69}}, "dipole_e_Å": 0.2}, {"state": "the leaving gas", "is": "a molecule of C₅H₁₀O₂", "lengths_Å": {"H159–O132": 0.97}, "bonded_neighbours_Å": {"O131": "C130 1.20", "O132": "H159 0.97, C130 1.36", "H159": "O132 0.97"}, "bader_charges_e": {"O131": -1.23, "O132": -1.15, "H159": 0.59}, "homo_lumo_gap_eV": {"r²SCAN+rVV10": 5.91, "HSE06-D3(BJ)": 7.01}}], "vibrations_at_its_top": {"method": "r²SCAN+rVV10, harmonic, with imaginary wavenumbers written as negative", "moving_atoms": "C5H11O3Si", "zero_point_energy_less_the_reactants_eV": 0.06, "wavenumbers_per_cm": [3772, 3167, 3166, 3133, 3112, 3102, 3099, 3053, 3029, 3022, 1826, 1638, 1517, 1488, 1483, 1478, 1470, 1459, 1442, 1400, 1376, 1371, 1260, 1242, 1237, 1220, 1054, 1045, 1042, 972, 955, 945, 910, 846, 789, 742, 689, 646, 591, 539, 529, 493, 459, 393, 366, 364, 346, 334, 285, 282, 263, 218, 188, 180, 152, 138, 94, 84, 72, -344]}, "positions_Å": {"the saddle": "N58 -0.22 1.40 12.30; N66 2.17 2.67 12.45; N70 2.38 -0.07 13.34; Si71 1.33 1.37 13.41; C126 -1.90 -0.19 15.97; C127 -0.62 -0.13 16.79; C128 -0.23 -1.52 17.29; C129 -0.76 0.81 17.99; C130 0.49 0.41 15.93; O131 0.19 0.81 14.75; O132 1.65 0.52 16.43; H133 -1.75 -0.82 15.09; H134 -2.20 0.80 15.64; H135 -2.69 -0.63 16.57; H136 -0.17 -2.22 16.46; H137 0.72 -1.50 17.82; H138 -1.01 -1.88 17.98; H139 -1.00 1.83 17.69; H140 -1.57 0.45 18.63; H141 0.16 0.84 18.58; O158 2.13 2.15 14.82; H159 2.15 1.31 15.71; H160 2.92 2.63 14.56", "the surface after the step": "N58 -0.23 1.37 12.25; N66 2.24 2.72 12.61; N70 2.36 -0.01 13.30; Si71 1.29 1.40 13.22; O158 0.83 1.77 14.75; H160 0.26 1.09 15.14"}, "notes_on_the_results": {"doubts": ["The path's start lies 0.63 eV above the adsorbed complex. No path up to it was converged, so a higher saddle may lie there."]}}], "rates": {"about": "Rates are by transition-state theory, from each named method's energies on r²SCAN+rVV10's structures, with a value for each temperature. The spread is the range of the methods' logarithms. rev-vdW-DF2 and optB88-vdW are close kin, so their agreement shows little. Gases are ideal, with their translation, rigid rotation, symmetry number and spin. Calculated vibrations are r²SCAN+rVV10's harmonic ones, of the whole molecule and of the surface's light atoms that it engages. A small imaginary one counts as real, and any under 50 cm⁻¹ is raised to that. Every site is taken to cover 0.2 nm², to match the calculated one, to ignore its neighbours and to trap each molecule that strikes it while it's empty. Desorption follows from that by detailed balance. “At once” marks a constant over kT/h, about 10¹³ s⁻¹, where this theory fails and no spread is given. A reaction's rate is how fast an unreacted site is converted for good, if that were its only reaction. A layer's group that leaves as a molecule counts as lost only once it's in the gas. The rate includes the wait for a molecule, so it can't exceed the collisions, and methods that all reach that limit may still differ on the barrier. Tunnelling, other conformers and a weakly bound molecule's free gliding are left out, so the spread isn't the whole error. These are single steps on an ideal face, and not rates of growth.", "celsius": [150, 250, 350, 450], "gas_pressure_Pa": 10, "log10_collisions_with_a_site_per_second": [4.8, 4.7, 4.7, 4.7], "the_whole_molecule": {"vibrations": "calculated", "entropy_of_adsorption_J_per_mol_K_at_250_C_and_1_bar": -147, "desorption": {"log10_prefactor_per_second_at_250_C": 16.2, "arrhenius_activation_energy_eV_at_250_C": {"r²SCAN+rVV10": 0.35}, "log10_rate_constant_per_second": {"r²SCAN+rVV10": [12.0, 12.8, "at once", "at once"], "rev-vdW-DF2": ["at once", "at once", "at once", "at once"], "optB88-vdW": [12.6, "at once", "at once", "at once"], "HSE06-D3(BJ)": ["at once", "at once", "at once", "at once"], "ωB97M-V": [12.5, "at once", "at once", "at once"]}}, "log10_share_of_sites_taken_if_it_did_not_react": {"r²SCAN+rVV10": [-7.2, -8.1, -8.7, -9.1], "rev-vdW-DF2": [-8.6, -9.2, -9.6, -9.9], "optB88-vdW": [-7.8, -8.6, -9.1, -9.4], "HSE06-D3(BJ)": [-8.7, -9.3, -9.7, -9.9], "ωB97M-V": [-7.7, -8.5, -9.0, -9.4], "spread": [1.5, 1.2, 1.0, 0.8]}}, "reactions": [{"equation": "C₅H₉O₂* + H₂O → tBuCOOH + OH*", "vibrations": "calculated", "over_its_transition_state_from_the_bound_molecule": {"log10_prefactor_per_second_at_250_C": 11.3, "arrhenius_activation_energy_eV_at_250_C": {"r²SCAN+rVV10": 0.92, "rev-vdW-DF2": 0.89, "optB88-vdW": 0.95, "HSE06-D3(BJ)": 1.01, "ωB97M-V": 1.01}, "log10_rate_constant_per_second": {"r²SCAN+rVV10": [0.3, 2.4, 3.8, 4.9], "rev-vdW-DF2": [0.6, 2.7, 4.0, 5.0], "optB88-vdW": [-0.1, 2.1, 3.6, 4.6], "HSE06-D3(BJ)": [-0.7, 1.6, 3.1, 4.2], "ωB97M-V": [-0.8, 1.5, 3.1, 4.2], "spread": [1.4, 1.2, 0.9, 0.8]}}, "log10_reverse_rate_constant_per_second": {"r²SCAN+rVV10": [-5.9, -2.7, -0.5, 1.0], "rev-vdW-DF2": [-6.5, -3.2, -1.0, 0.7], "optB88-vdW": [-6.7, -3.4, -1.1, 0.5], "HSE06-D3(BJ)": [-7.6, -4.1, -1.7, 0.0], "ωB97M-V": [-6.4, -3.1, -0.9, 0.7], "spread": [1.7, 1.4, 1.2, 1.0]}, "desorption_of_its_by_product": {"log10_prefactor_per_second_at_250_C": 17.7, "arrhenius_activation_energy_eV_at_250_C": {"r²SCAN+rVV10": 0.87, "rev-vdW-DF2": 0.79, "optB88-vdW": 1.05, "HSE06-D3(BJ)": 0.82, "ωB97M-V": 0.92}, "log10_rate_constant_per_second": {"r²SCAN+rVV10": [7.2, 9.2, 10.6, 11.5], "rev-vdW-DF2": [8.2, 10.0, 11.2, 12.1], "optB88-vdW": [5.2, 7.6, 9.2, 10.3], "HSE06-D3(BJ)": [7.8, 9.7, 11.0, 11.9], "ωB97M-V": [6.7, 8.8, 10.2, 11.2], "spread": [3.0, 2.4, 2.0, 1.8]}}, "log10_chance_that_a_colliding_molecule_reacts_before_it_leaves": {"r²SCAN+rVV10": [-11.7, -10.4, -9.5, -8.9], "rev-vdW-DF2": [-12.8, -11.3, -10.3, -9.5], "optB88-vdW": [-12.7, -11.2, -10.2, -9.4], "HSE06-D3(BJ)": [-14.2, -12.5, -11.3, -10.4], "ωB97M-V": [-13.3, -11.7, -10.6, -9.8], "spread": [2.5, 2.1, 1.8, 1.5]}, "log10_rate_per_site_per_second": {"r²SCAN+rVV10": [-6.9, -5.7, -4.8, -4.2], "rev-vdW-DF2": [-8.0, -6.6, -5.6, -4.8], "optB88-vdW": [-7.9, -6.5, -5.5, -4.8], "HSE06-D3(BJ)": [-9.5, -7.7, -6.6, -5.7], "ωB97M-V": [-8.5, -7.0, -5.9, -5.2], "spread": [2.6, 2.0, 1.8, 1.5]}}]}, "notes_on_the_results": {"doubts": ["The layer is crowded, in that its weakest molecule gains 0.5 eV less than a lone one in r²SCAN+rVV10. Any one molecule's loss can relieve that, so a fast loss may only thin the layer."]}, "run_times": ["r²SCAN+rVV10 relaxation, with the learned potential PET-MAD choosing the steps, 5 runs (143 to 160 atoms): 42 to 164 s each on 16 vCPUs (AMD EPYC, Intel Xeon).", "r²SCAN+rVV10 single point, with a search for lower electronic states, 8 runs (143 to 160 atoms): 50 to 128 s each on 16 vCPUs (AMD EPYC, Intel Xeon).", "r²SCAN+rVV10 relaxation of a molecule in the DFT code, with the learned potential PET-MAD choosing the steps, 2 runs (3 to 17 atoms): 14 to 34 s each on 8 vCPUs (AMD EPYC).", "r²SCAN+rVV10 single point of a molecule in the DFT code, with a search for lower electronic states, 2 runs (3 to 17 atoms): 15 to 352 s each on 8 vCPUs (AMD EPYC, Intel Xeon).", "search for the step's paths with the learned potential PET-MAD and D3(BJ) (160 atoms): 5,044 s on 32 vCPUs (Intel Xeon).", "r²SCAN+rVV10 search for saddles and their ends in the DFT code, with the learned potential PET-MAD choosing the steps (160 atoms): 550 s on 16 vCPUs (AMD EPYC).", "anneals by molecular dynamics, and relaxations with a learned potential, and not DFT (143 atoms): 70 s on one shared H100.", "rev-vdW-DF2 single point of a molecule in the DFT code, with a search for lower electronic states, 2 runs (3 to 17 atoms): 9 to 29 s each on 8 vCPUs (AMD EPYC).", "optB88-vdW single point of a molecule in the DFT code, with a search for lower electronic states, 2 runs (3 to 17 atoms): 16 to 29 s each on 8 vCPUs (AMD EPYC).", "HSE06-D3(BJ) single point of a molecule in the DFT code, with a search for lower electronic states, 2 runs (3 to 17 atoms): 10 to 40 s each on 8 vCPUs (AMD EPYC).", "ωB97M-V single point of a molecule in the DFT code, with a search for lower electronic states, 2 runs (3 to 17 atoms): 44 to 324 s each on 8 vCPUs (AMD EPYC, Intel Xeon).", "rev-vdW-DF2 single point, with a search for lower electronic states (157 atoms): 34 s on 16 vCPUs (AMD EPYC).", "optB88-vdW single point, with a search for lower electronic states (157 atoms): 49 s on 16 vCPUs (AMD EPYC).", "HSE06-D3(BJ) single point, with a search for lower electronic states (157 atoms): 18 s on one H100.", "ωB97M-V single point, with a search for lower electronic states (157 atoms): 32 s on one H100.", "rev-vdW-DF2 single points on 4 structures in the DFT code, with a search for lower electronic states (160 atoms): 148 s on 16 vCPUs (AMD EPYC).", "optB88-vdW single points on 4 structures in the DFT code, with a search for lower electronic states (160 atoms): 142 s on 16 vCPUs (AMD EPYC).", "HSE06-D3(BJ) single points on 4 structures in the DFT code, with a search for lower electronic states (160 atoms): 72 s on one H100.", "ωB97M-V single points on 4 structures in the DFT code, with a search for lower electronic states (160 atoms): 111 s on one H100.", "r²SCAN+rVV10 force constants by finite differences in the DFT code, 11 runs (143 to 160 atoms): 365 to 1,801 s each on 16 vCPUs (AMD EPYC, Intel Xeon).", "r²SCAN+rVV10 force constants by finite differences in the DFT code, 2 runs (3 to 17 atoms): 57 to 500 s each on 8 vCPUs (AMD EPYC)."]}